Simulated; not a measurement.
{"material": "amorphous SiO₂/largely crystalline HfO₂ with an oxide layer of 75% Nb and 25% Dy", "family": "dipole layers between amorphous silica and largely crystalline hafnia", "design": {"dopant": "Dy", "codopant": "Nb", "share": 75}, "added_cations_1e14_per_cm2": {"Dy": 1.81, "Nb": 5.44}, "method": "Learned potentials made this structure. NEP89 quenched the two films, and PET-MAD relaxed them, and then, with every mass set to 25 u, melted the middle of the stack at 5000 K, held it at 3200 K for 4.5 ps, cooled it to 1400 K in 9 ps and then to 100 K, and relaxed it. r²SCAN in our DFT code at 500 eV (PAW, Γ point, dipole correction) then relaxed it for up to 12 steps, towards 0.12 eV/Å. Atoms tagged 0 stayed where the potentials put them, and those tagged 2 moved as one body. The undoped stacks' and crystalline oxides' values were calculated beforehand in our DFT code, with the same PAW files. A threshold shift is the vacuum step of a blank, which is the same stack with a layer of HfO₂, less this stack's. The learned potential is poor for open 4f shells, so it melted Y in place of Dy, and only the DFT relaxation tells the two apart. There Dy is trivalent, with its 4f electrons held in the core, so their levels are left out of the gap.", "check_against_measurements": "This method missed its check: for six elements, differences between mean shifts were 0.32 V off, where 0.25 was allowed and predicting no change gives 0.44. That supports a large change's direction, and not its size. The other quantities are unchecked. Measured with Dy alone, in other stacks: about −0.25 V from a 1 nm cap, of which an unknown share reached the interface (Van Elshocht et al., Journal of Vacuum Science and Technology B 27, 209, 2009). No measured shift was compared for Nb.", "limits": "There is no silicon channel, gate metal or fixed charge, and the layer was put at the interface by hand. The potentials have no explicit long-range electrostatics. PET-MAD's energies favour large dipoles more than r²SCAN's do, so it probably exaggerates differences between layers. The slab's free faces can set its gap. The melt's height is fixed by an assumed volume for each oxide, which the added thickness mostly repeats.", "note": "This is one small glass. Its step scatters from glass to glass by 0.6 to 1.2 V, depending on the layer, so only the mean of many is a prediction. A state's shares are as our DFT code divides it among the atoms, and another division would give other shares.", "caution": "Some of these results are doubtful; see the notes after them.", "zero_of_the_shifts": "The blank only adds HfO₂ to HfO₂, which should shift nothing, yet its vacuum step lies 0.26 ± 0.05 V from that of the stack with no layer, for an unknown cause. So the zero of these shifts is unsure by about that much, and those from the blank were mostly more negative than the measured ones. This layer's mean shift is negative from the blank and positive from the stack with no layer, so the calculation doesn't show which way it moves a threshold.", "threshold_shift_of_all_cells_V": {"mean": -0.151, "standard_error": 0.07, "cells": 128, "mean_from_the_stack_with_no_layer": 0.113}, "r2SCAN": {"vacuum_step_hafnia_less_silica_eV": -0.918, "slab_gap_eV": 3.315, "highest_filled_state_shares": {"Si": 0.0, "O": 0.95, "Hf": 0.05, "Nb": 0.0, "Dy": 0.0}, "lowest_empty_state_shares": {"Si": 0.02, "O": 0.32, "Hf": 0.05, "Nb": 0.6, "Dy": 0.0}, "threshold_shift_V": -0.043, "largest_force_left_eV_per_angstrom": 0.104, "dopants": {"Dy": {"effective_coordination_number": 4.65, "oxygen_bond_angstrom": 2.24, "share_of_its_oxygens_on_Si": 0.4, "share_of_its_oxygens_on_Hf": 0.3}, "Nb": {"effective_coordination_number": 4.58, "oxygen_bond_angstrom": 1.91, "share_of_its_oxygens_on_Si": 0.37, "share_of_its_oxygens_on_Hf": 0.53}}, "Si_O_Si_bridges": 41, "oxygens_on_one_Si": 14, "O_O_bonds": 0}, "structure_from_the_learned_potentials": {"cell_angstrom": [10.5, 10.5, 30.0], "elements": "Si O Si O O Si Si O Si O O O O Si O Si O O O O Si O Si O O Si Si Si O O O O Si O O Si O O O Si O O O Si O Si O O O O O O O Si Si O O O O O O O Si Si Si O Si O O Si O O Hf Hf Hf Hf Hf O O O Hf Hf O Hf Hf O O O O O O Hf O O O O O O Hf Hf O Hf O O O O O O Hf O O O Hf O Hf O Hf Hf O O O O O Hf O Hf O O O O O Hf Hf O Hf Hf O O O O O O O O O Nb O Nb O Nb O O Nb O Nb O O Dy O O O O Dy O O O O O Nb O", "tags": "11110010100100000000010111100001010100101010001010110011000111111111001122212222211122112112121211111212111212122212112122121212122112212111212211111111111111111111111111", "positions_angstrom": [[7.348, 4.842, 9.25], [2.163, 2.37, 11.72], [1.356, 2.04, 13.071], [0.583, 9.783, 15.612], [0.617, 8.298, 5.953], [5.634, 7.336, 8.633], [5.844, 4.317, 11.849], [6.863, 6.361, 9.083], [1.101, 8.621, 14.598], [8.092, 10.269, 8.029], [0.619, 5.64, 6.088], [4.901, 7.787, 9.996], [3.835, 1.949, 5.462], [0.667, 4.243, 6.918], [4.625, 6.351, 7.807], [8.202, 0.136, 6.434], [4.425, 3.103, 7.704], [7.179, 9.641, 5.623], [0.771, 4.534, 8.517], [8.822, 2.155, 8.663], [4.677, 1.736, 8.542], [6.537, 4.021, 10.403], [8.435, 2.931, 7.296], [2.552, 8.792, 9.793], [8.46, 6.795, 11.69], [3.361, 7.558, 10.474], [3.769, 2.203, 11.522], [1.352, 7.004, 6.549], [7.817, 1.752, 6.312], [5.42, 7.312, 5.461], [9.778, 3.491, 6.596], [10.462, 8.42, 10.357], [3.579, 0.453, 6.105], [5.858, 5.913, 12.087], [2.006, 3.444, 6.486], [3.613, 7.398, 13.671], [9.753, 10.49, 5.954], [1.272, 7.04, 8.182], [3.346, 7.612, 12.093], [5.799, 8.831, 6.027], [5.176, 7.574, 14.022], [2.869, 7.014, 6.0], [4.481, 1.187, 12.533], [7.788, 0.97, 9.077], [6.238, 1.427, 8.866], [0.658, 9.84, 6.45], [8.847, 4.944, 9.787], [2.009, 0.063, 5.896], [0.412, 5.871, 10.754], [0.725, 9.852, 8.059], [7.913, 0.495, 10.582], [6.666, 9.258, 12.273], [3.978, 0.544, 7.683], [3.627, 3.347, 6.308], [0.042, 9.351, 11.739], [0.862, 10.499, 10.846], [5.976, 8.555, 7.62], [4.214, 4.76, 5.709], [7.401, 4.099, 7.819], [9.216, 4.395, 12.336], [0.8, 8.711, 13.003], [3.942, 1.834, 9.959], [9.388, 5.544, 11.178], [1.271, 5.86, 9.363], [7.757, 10.449, 12.08], [4.372, 3.716, 11.79], [1.062, 9.407, 9.587], [9.148, 9.727, 12.417], [4.566, 9.791, 5.544], [4.319, 6.324, 6.204], [7.601, 1.237, 13.046], [2.768, 6.12, 9.976], [6.947, 4.479, 23.007], [9.534, 2.726, 24.106], [4.284, 9.728, 24.098], [9.732, 3.243, 17.037], [9.537, 9.725, 24.103], [8.388, 0.979, 24.531], [5.538, 6.226, 22.523], [2.816, 6.228, 22.718], [1.7, 4.479, 23.01], [0.423, 6.269, 20.411], [4.104, 0.694, 20.887], [5.819, 3.36, 15.102], [9.534, 6.224, 24.105], [5.578, 4.481, 24.482], [6.541, 6.524, 18.743], [6.37, 4.467, 20.603], [0.328, 7.981, 24.472], [6.805, 8.064, 20.809], [1.531, 1.016, 20.913], [1.701, 7.979, 23.002], [8.952, 5.084, 17.454], [8.386, 4.479, 24.534], [3.016, 4.487, 16.981], [0.327, 4.474, 24.48], [7.708, 7.173, 14.295], [3.444, 0.722, 16.493], [10.3, 6.52, 16.898], [7.967, 1.055, 18.969], [0.739, 3.137, 18.452], [6.95, 7.974, 23.004], [1.525, 0.019, 18.541], [2.814, 2.731, 22.722], [6.692, 9.765, 18.677], [1.568, 4.535, 20.794], [9.461, 1.174, 17.257], [0.289, 2.721, 22.524], [0.308, 2.649, 20.42], [8.068, 6.224, 22.712], [3.763, 5.716, 19.408], [5.535, 2.737, 22.522], [6.951, 0.978, 23.004], [2.813, 9.729, 22.71], [7.986, 8.159, 18.893], [5.577, 0.98, 24.471], [5.106, 2.361, 20.419], [2.496, 9.851, 20.213], [8.388, 7.971, 24.531], [8.094, 3.038, 18.375], [8.063, 2.73, 22.717], [3.137, 7.982, 24.529], [4.061, 9.884, 18.809], [4.284, 2.73, 24.108], [9.104, 6.737, 19.725], [1.698, 0.978, 23.004], [6.748, 0.961, 20.855], [3.137, 0.977, 24.529], [9.528, 4.398, 20.459], [0.286, 9.73, 22.518], [5.578, 7.979, 24.475], [5.512, 9.741, 20.384], [5.286, 6.518, 20.397], [3.137, 4.482, 24.539], [4.286, 6.229, 24.108], [7.996, 4.851, 19.31], [5.536, 9.724, 22.515], [1.468, 8.023, 20.782], [0.372, 8.206, 17.79], [1.381, 3.445, 13.933], [0.293, 6.224, 22.525], [3.872, 3.325, 14.796], [0.328, 0.974, 24.478], [8.06, 9.726, 22.722], [10.227, 1.888, 12.855], [2.539, 4.473, 18.786], [8.383, 7.615, 17.007], [4.99, 0.281, 17.284], [5.43, 9.301, 16.233], [2.372, 4.462, 15.139], [1.047, 5.848, 18.519], [5.881, 1.566, 15.912], [0.142, 10.029, 17.501], [3.465, 3.021, 19.51], [8.669, 2.829, 13.295], [1.971, 0.832, 13.877], [5.801, 1.659, 18.654], [3.922, 0.26, 14.383], [8.668, 3.114, 15.089], [4.191, 8.2, 20.647], [9.189, 9.786, 18.88], [6.053, 5.013, 16.007], [6.382, 7.146, 16.081], [2.802, 8.594, 14.506], [0.575, 7.214, 15.183], [6.652, 3.669, 13.159], [3.015, 5.995, 14.249], [9.264, 1.544, 20.306], [6.927, 7.382, 12.721], [0.588, 4.61, 16.078]]}, "structure_after_r2SCAN": {"cell_angstrom": [10.5, 10.5, 30.0], "elements": "Si O Si O O Si Si O Si O O O O Si O Si O O O O Si O Si O O Si Si Si O O O O Si O O Si O O O Si O O O Si O Si O O O O O O O Si Si O O O O O O O Si Si Si O Si O O Si O O Hf Hf Hf Hf Hf O O O Hf Hf O Hf Hf O O O O O O Hf O O O O O O Hf Hf O Hf O O O O O O Hf O O O Hf O Hf O Hf Hf O O O O O Hf O Hf O O O O O Hf Hf O Hf Hf O O O O O O O O O Nb O Nb O Nb O O Nb O Nb O O Dy O O O O Dy O O O O O Nb O", "tags": "11110010100100000000010111100001010100101010001010110011000111111111001122212222211122112112121211111212111212122212112122121212122112212111212211111111111111111111111111", "positions_angstrom": [[7.395, 4.863, 9.237], [2.2, 2.526, 11.698], [1.397, 2.133, 13.037], [0.698, 9.992, 15.506], [0.617, 8.298, 5.953], [5.634, 7.336, 8.633], [5.896, 4.397, 11.803], [6.863, 6.361, 9.083], [1.209, 8.821, 14.51], [8.092, 10.269, 8.029], [0.619, 5.64, 6.088], [4.913, 7.842, 9.97], [3.835, 1.949, 5.462], [0.667, 4.243, 6.918], [4.625, 6.351, 7.807], [8.202, 0.136, 6.434], [4.425, 3.103, 7.704], [7.179, 9.641, 5.623], [0.771, 4.534, 8.517], [8.822, 2.155, 8.663], [4.677, 1.736, 8.542], [6.634, 4.027, 10.403], [8.435, 2.931, 7.296], [2.551, 8.828, 9.762], [8.496, 6.869, 11.643], [3.375, 7.607, 10.441], [3.799, 2.33, 11.484], [1.352, 7.004, 6.549], [7.817, 1.752, 6.312], [5.42, 7.312, 5.461], [9.778, 3.491, 6.596], [10.46, 8.489, 10.359], [3.579, 0.453, 6.105], [5.914, 5.993, 12.029], [2.006, 3.444, 6.486], [3.678, 7.513, 13.613], [9.753, 10.49, 5.954], [1.272, 7.04, 8.182], [3.399, 7.722, 12.046], [5.799, 8.831, 6.027], [5.238, 7.639, 13.981], [2.869, 7.014, 6.0], [4.562, 1.351, 12.487], [7.788, 0.97, 9.077], [6.238, 1.427, 8.866], [0.658, 9.84, 6.45], [8.9, 5.02, 9.735], [2.009, 0.063, 5.896], [0.457, 5.928, 10.746], [0.725, 9.852, 8.059], [7.946, 0.501, 10.576], [6.687, 9.336, 12.302], [3.978, 0.544, 7.683], [3.627, 3.347, 6.308], [0.059, 9.459, 11.706], [0.862, 10.591, 10.784], [5.976, 8.555, 7.62], [4.214, 4.76, 5.709], [7.401, 4.099, 7.819], [9.261, 4.478, 12.291], [0.903, 8.862, 12.923], [3.932, 1.862, 9.945], [9.422, 5.621, 11.136], [1.301, 5.865, 9.353], [7.787, 10.513, 12.094], [4.406, 3.847, 11.688], [1.067, 9.452, 9.581], [9.178, 9.783, 12.435], [4.566, 9.791, 5.544], [4.319, 6.324, 6.204], [7.652, 1.322, 13.027], [2.8, 6.155, 9.961], [7.127, 4.82, 22.856], [9.715, 3.067, 23.955], [4.464, 10.069, 23.948], [9.851, 3.513, 16.933], [9.717, 10.067, 23.952], [8.568, 1.32, 24.38], [5.718, 6.568, 22.372], [2.996, 6.569, 22.567], [1.881, 4.82, 22.859], [0.555, 6.597, 20.267], [4.275, 1.028, 20.759], [5.823, 3.524, 15.017], [9.714, 6.566, 23.954], [5.758, 4.823, 24.331], [6.657, 6.84, 18.566], [6.533, 4.824, 20.479], [0.508, 8.322, 24.321], [6.965, 8.378, 20.65], [1.709, 1.355, 20.766], [1.881, 8.32, 22.851], [9.049, 5.36, 17.324], [8.566, 4.82, 24.383], [3.108, 4.722, 16.846], [0.507, 4.815, 24.329], [7.767, 7.2, 14.264], [3.56, 0.895, 16.382], [10.388, 6.802, 16.805], [8.11, 1.349, 18.866], [0.888, 3.439, 18.326], [7.13, 8.315, 22.853], [1.649, 0.286, 18.42], [2.994, 3.072, 22.571], [6.814, 10.065, 18.529], [1.734, 4.874, 20.644], [9.63, 1.452, 17.136], [0.469, 3.062, 22.373], [0.469, 2.955, 20.282], [8.248, 6.566, 22.561], [3.922, 6.057, 19.229], [5.715, 3.078, 22.372], [7.131, 1.32, 22.853], [2.994, 10.071, 22.56], [8.117, 8.465, 18.742], [5.757, 1.321, 24.32], [5.258, 2.673, 20.267], [2.639, 10.163, 20.096], [8.568, 8.313, 24.38], [8.225, 3.32, 18.277], [8.243, 3.072, 22.566], [3.317, 8.324, 24.378], [4.189, 10.174, 18.713], [4.464, 3.071, 23.957], [9.234, 7.043, 19.578], [1.878, 1.32, 22.853], [6.923, 1.281, 20.704], [3.317, 1.318, 24.379], [9.695, 4.721, 20.316], [0.466, 10.071, 22.367], [5.758, 8.32, 24.324], [5.658, 10.06, 20.255], [5.436, 6.836, 20.254], [3.317, 4.823, 24.388], [4.466, 6.57, 23.957], [8.147, 5.15, 19.185], [5.717, 10.066, 22.364], [1.624, 8.342, 20.635], [0.45, 8.475, 17.716], [1.355, 3.488, 13.965], [0.473, 6.565, 22.374], [3.891, 3.451, 14.706], [0.508, 1.315, 24.327], [8.24, 10.067, 22.571], [10.277, 1.939, 12.78], [2.684, 4.791, 18.671], [8.491, 7.898, 16.865], [5.128, 0.485, 17.161], [5.532, 9.467, 16.139], [2.399, 4.611, 15.05], [1.183, 6.146, 18.384], [5.984, 1.716, 15.757], [0.265, 10.302, 17.385], [3.614, 3.35, 19.396], [8.742, 2.91, 13.246], [2.064, 0.905, 13.77], [5.918, 1.93, 18.511], [4.029, 0.364, 14.304], [8.806, 3.262, 15.017], [4.354, 8.509, 20.544], [9.306, 10.09, 18.76], [6.103, 5.151, 15.951], [6.464, 7.284, 16.076], [2.906, 8.742, 14.434], [0.666, 7.425, 15.09], [6.687, 3.756, 13.114], [3.027, 6.121, 14.127], [9.438, 1.846, 20.169], [6.986, 7.448, 12.704], [0.661, 4.87, 15.978]]}, "notes_on_the_results": {"known_limit": "Where our DFT code holds a lanthanide's 4f shell in the core, it uses pslibrary's PAW files with an added f projector. That projector was set by agreement with VASP, so a repeat in VASP isn't wholly independent. "}, "run_times": ["melt and quench of 2 cells with the learned potential PET-MAD, 64 runs (170 atoms): 2,602 to 6,623 s each on 4 vCPUs (AMD EPYC, Intel Xeon).", "r²SCAN relaxation in our DFT code, 128 runs (170 atoms): 112 to 731 s each on 16 vCPUs (AMD EPYC, Intel Xeon).", "HSE06 single point in our DFT code, 4 runs (170 atoms): 587 to 910 s each on 16 vCPUs (AMD EPYC, Intel Xeon)."]}